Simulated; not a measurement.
{"formula": "SrGeTeO6", "space_group": "P312", "property": "point defect", "of": {"defect": "Ge vacancy"}, "method": {"name": "HSE06 supercell at one k-point, with the atoms held where r²SCAN left them after a search in PBEsol, and corrected for its size", "program": "VASP 6.6.1, with our DFT code for the band gap and the permittivities, and pydefect 0.10.1 for the correction", "known_error": "This sort of defect wasn't checked systematically, but donors' levels deeper than 0.1 eV were 0.3 eV from measured ones on average, and anion vacancies' 0.5 eV; it binds localised holes less deeply than our study in r²SCAN, by up to 2 eV in the widest gaps."}, "notes": ["Charges from +2 to −4 were calculated, in a supercell of 72 atoms whose images lie 10.2 Å apart. There, at one mean-value k-point, away from Γ, VASP relaxed 54 defect structures with PBEsol, and then, with r²SCAN, the best at each charge that the defect held. A relaxation stops, often at its first step in the second functional, once it is predicted to gain under 4 meV more in the first or 8 meV in the second, and that gain is counted. One that runs out of steps may have up to 50 meV left. The size correction (after Kumagai and Oba) uses a static permittivity of 6.9 to 10.1 by axis.", "At a charge of −2 or above, the vacancy's holes can bond the anions around it in many ways. So further starting structures brought those anions together, or moved one towards the empty site. The most promising new structures, if any, were also relaxed in r²SCAN, and count where it finds them clearly lower. A still lower one isn't ruled out.", "Only the nearest neighbours are listed, so longer bonds may be left out.", "The remaining notes are on the crystal's structure and ground state.", "The gap in r²SCAN is typically 20 to 30% too narrow, by our tests."], "caution": "Some of these results are doubtful; see the notes after them.", "values": {"host_band_gap_eV": 5.13, "stable_charges": [1, 0, -2, -4], "further_charges_may_be_stable": true, "transition_levels": [{"charges": "+1/0", "above_valence_band_eV": 1.8, "below_conduction_band_eV": 3.33}, {"charges": "0/-2", "above_valence_band_eV": 2.96, "below_conduction_band_eV": 2.17}, {"charges": "-2/-4", "above_valence_band_eV": 4.03, "below_conduction_band_eV": 1.1}]}, "structure": {"cell": {"a": 5.079, "c": 5.442}, "sites": [["Sr", "1a", 0, 0, 0], ["Ge", "1d", "1/3", "2/3", 0.5], ["Te", "1f", "2/3", "1/3", 0.5], ["O", "6l", 0.004, 0.3823, 0.6977]], "relaxed_in": "r²SCAN", "starting_structure": "a measured one from the Crystallography Open Database"}, "ground_state": {"method": "r²SCAN", "program": "our DFT code", "energy_above_hull_meV_per_atom": 0, "magnetic_order": "none"}, "notes_on_the_results": {"notes": ["VASP then ran HSE06 on eight of the defect's structures and on the perfect cell, with the atoms held. Those are the states that were stable in r²SCAN or might become so, and the hybrid hasn't tested any other charge. The valence-band top is the perfect cell's highest level, moved by r²SCAN's step from its k-point to the true top, and the gap of 5.1 eV is HSE06's by our DFT code. These values leave out spin–orbit coupling, which hardly changes the ground state's gap.", "As the Fermi level rises through the gap, the defect's charge goes from +1 to 0, then −2, then −4. (+1/0) lies 1.80 eV above the valence-band top and 3.33 eV below the conduction-band bottom. (0/−2) lies 2.96 eV above the valence-band top and 2.17 eV below the conduction-band bottom. It takes more than one electron at once (negative U), and there the charge −1 lies 0.28 eV higher. (−2/−4) lies 4.03 eV above the valence-band top and 1.10 eV below the conduction-band bottom. It takes more than one electron at once, but there the charge −3 lies 0.00 eV higher, so near that a negative U isn't shown.", "Counting from the valence-band top, the study from r²SCAN's energies, in the same gap, has (+2/+1) at 0.20 eV; (+1/0) at 1.77 eV; (0/−1) at 2.77 eV; (−1/−2) at 3.06 eV; (−2/−3) unsettled at 3.44 eV; (−3/−4) at 4.54 eV. That study's energy at a charge of −3 isn't plain r²SCAN's, whose self-interaction tends to spread a carrier. The trapped hole's energy is taken from its orbital, as calculated in the same structure without that carrier.", "At a charge of −4, its 6 nearest O (at first 1.90 Å away) move about 0.25 Å outwards. At a charge of −2, its 6 nearest O (at first 1.90 Å away) move by up to 0.5 Å outwards and 0.2 Å inwards, and two O have formed a bond of 1.47 Å. At a charge of 0, one O atom nearby moves 1.6 Å, and then has 2 O at 1.44 to 1.50 Å. At a charge of +1, with one unpaired electron and 94% of the atoms' spin on three O, one O atom nearby moves 1.6 Å, and then has 2 O at 1.37 Å.", "At a charge of +1, HSE06 leaves a force of 1.9 eV/Å, net of any in the perfect cell, on an atom, so that state might gain up to some tenths of an eV by relaxing. With self-interaction taken out, the study in r²SCAN traps a hole 4.54 eV from the valence-band top, at a charge of −3. Methods can differ by half an eV or more on such a carrier, even on one structure.", "HSE06 often makes so wide a gap too narrow, by a few tenths of an eV or, in the widest, by over 2 eV, so levels may lie further from one edge or both than is given, and one just inside the true gap may be missed."]}, "run_times": {"this_property": ["Our DFT code, r²SCAN single point (9 atoms, 81 k-points): 11 s on 4 vCPUs (AMD EPYC).", "Our DFT code, HSE06 single point with band energies (9 atoms, 4×4×4 k-mesh, bands at 1 k-point): 19 s on 16 vCPUs (AMD EPYC).", "Our DFT code, r²SCAN single point with band energies (9 atoms, 6×6×6 k-mesh, bands at 4 k-points): 11 s on 4 vCPUs (AMD EPYC).", "Our DFT code, r²SCAN DFPT Γ-point phonons, permittivity and Born charges with their ground state (9 atoms, 81 k-points, further k-points of its own for the field's response): 14 s on 16 vCPUs (AMD EPYC).", "pydefect, finite-size charge corrections, 62 runs: 2 to 3 s each on 4 vCPUs, summing to 2.3 min.", "Its runs, timed or not, include those on the perfect crystal, and the semilocal search for the defect's structures."]}}